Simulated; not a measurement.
{"formula": "TiN", "space_group": "Fm-3m", "property": "the elastic constants, and the bulk, shear and Young's moduli", "method": {"name": "small strains, starting from the crystal as relaxed in LAK", "program": "VASP 6.6.1", "run_in": "LAK", "as_run": ["VASP strained the relaxed crystal, in LAK."], "in_general": "The cell is strained slightly along each independent direction, its atoms are relaxed, and the elastic constants are read from the stresses, in the ground state's own method and magnetic order. The moduli are Hill's means for a dense polycrystal at 0 K. They say how a perfect crystal gives at first, and nothing of when it yields or breaks. Our DFT code, VASP or ABINIT gives the forces and stresses, and our own scripts fit the constants to them. Outside our DFT code they also relax the atoms, and they correct VASP's stress for its cutoff."}, "notes": ["VASP strained the relaxed crystal, in LAK."], "structure": {"cell": {"a": 4.263}, "sites": [["Ti", "4a", 0, 0, 0], ["N", "4b", 0.5, 0.5, 0.5]], "relaxed_in": "LAK", "starting_structure": "a measured one from the Crystallography Open Database"}, "values": {"bulk_modulus_in_GPa": 288, "shear_modulus_in_GPa": 196, "Young's_modulus_in_GPa": 479}, "notes_on_the_results": {"notes": ["Elastic constants in GPa (atoms relaxed under strains of about 2%): C₁₁ = 602, C₁₂ = 131, C₄₄ = 173.", "A polycrystal, by Hill's mean: bulk modulus 288 GPa, shear modulus 196 GPa, Young's modulus 479 GPa, Poisson's ratio 0.22."]}, "run_times": {"this_calculation": ["The learned potential PET-OMat, finite-difference Hessian to precondition DFT's relaxation, 2 runs (2 atoms): 1 s each on 4 vCPUs (AMD EPYC).", "VASP, LAK relaxation in a fixed cell for the elastic constants, 2 runs (2 atoms, 27×27×27 k-mesh, 1 step): 2.4 to 2.5 min each on 16 vCPUs (AMD EPYC).", "Together these used 78 vCPU-minutes."]}}